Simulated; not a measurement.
{"formula": "MoN", "space_group": "P6_3/mmc", "property": "dilute substitutional solute", "of": {"solute": "Ni"}, "method": {"name": "r²SCAN supercell, relaxed in a fixed cell and corrected for its strain", "program": "dft", "known_error": "In pure non-magnetic metals, plain r²SCAN missed 22 measured heats of solution by 0.13 eV on average and up to 0.5, 32 changes of volume by 0.6 Å³ and up to 3.8, with transition metals' the worst, and 18 bindings with a vacancy by 0.07 eV and up to 0.2, and all three heats at saturation were 0.3 to 0.7 eV too high; no compound was checked."}, "notes": ["One atom of Ni took the place of one of Mo or N in a supercell of 96 atoms that repeats every 9.9 Å, and the atoms were relaxed in the fixed cell. Each of three unlike sites was calculated.", "No site between the atoms was calculated. Each relaxation kept its starting symmetry, so a lower form with less would have been missed. Zero-point motion and the entropy of vibrations are left out.", "An element's sites are numbered in the order in which the structure lists them."], "caution": "The crystal's structure or ground state is in some doubt; see the notes after the results.", "values": {"replaces": "Mo", "site": ["Mo", "2a", 0, 0, 0], "heat_of_solution_from_its_element_eV": 1.02, "chemical_potential_of_the_replaced_atom_for_that_heat_from_its_element_eV": 0.0, "heat_of_solution_at_saturation_eV": 1.3, "change_of_volume_Å3_per_solute_atom": -2.0}, "structure": {"cell": {"a": 2.846, "c": 11.392}, "sites": [["Mo", "2a", 0, 0, 0], ["Mo", "2b", 0, 0, 0.25], ["N", "4f", "1/3", "2/3", 0.1302]], "relaxed_in": "r²SCAN", "starting_structure": "a calculated one from the Materials Project"}, "ground_state": {"method": "r²SCAN", "program": "dft", "energy_above_hull_meV_per_atom": 47, "magnetic_order": "none"}, "notes_on_the_results": {"notes": ["Its heat of solution on Mo1 is 1.02 eV, counted from ferromagnetic fcc Ni (space group Fm-3m). That is for the growth of the host that favours the solute most, with a chemical potential, counted from the element at 0 K, of 0.00 eV for Mo, in equilibrium with solid Mo₅N₆ (structure by analogy). It would be 1.80 eV on Mo2 and 2.22 eV on N, in the growth that favours each. At saturation the heat on Mo1 is 1.30 eV, with chemical potentials, counted from the elements at 0 K, of −0.28 eV for Ni and 0.00 eV for Mo, in equilibrium with solid Mo₅N₆ (structure by analogy) and solid Mo₃Ni₂N from the Materials Project. The higher that is, the less dissolves. The host lies 47 meV per atom above its competing phases, which set the chemical potentials. Its own atoms' are on average that much higher, and one element's may be several times that, which would shift the heats.", "Relaxing moves the nearest atoms: 6 N by 0.02 Å outwards on average. By the cell's stress and the host's bulk modulus, each atom of Ni would shrink the crystal by 2.0 Å³, or 20% of a mean atom's volume. The Ni has next to no moment.", "The remaining notes are on the crystal's structure and ground state.", "Another structure of this formula, a measured one (COD 1532798) in space group P6_3mc, lies 14 meV per atom below the crystal."]}, "run_times": {"this_property": ["Choice of a supercell: 2 s on 16 vCPUs (Intel Xeon).", "r²SCAN single point, 3 runs (8 atoms, 2,160 k-points): 9 to 11 s each on 4 vCPUs (AMD EPYC), summing to 30 s.", "r²SCAN single point, 6 runs (96 atoms): from 94 s (3×3×3 k-mesh, spin-polarised) to 5.0 min (180 k-points, spin-polarised) on 16 vCPUs (AMD EPYC), summing to 14 min.", "r²SCAN relaxation in a fixed cell, 7 runs (96 atoms, 3×3×3 k-mesh): from 29 s (4 steps) to 2.5 min (spin-polarised, 5 steps) on 16 vCPUs, summing to 10 min.", "Together these used 6.6 vCPU-hours.", "Its runs, timed or not, include those on the perfect crystal, but not any shared ones behind its elements' energies and its competing phases."]}}